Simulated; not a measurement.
{"formula": "BaIn4Ge2", "space_group": "P4_2/mnm", "property": "relaxed structure and formation energy", "method": {"name": "r²SCAN", "program": "dft", "known_error": "On alloys and other crystals with few anions or none in our tests, it missed measured formation enthalpies by 0.05 eV per atom and volumes by 1.5% on average. Its competing phases and elements may have used any of our builds. Put on one zero, their energies agreed within 0.13 meV per atom in nine of ten, but about one magnetic run in fifty ended in another state."}, "notes": ["A learned potential took the relaxation's first steps, and DFT finished it. No distortion of lower symmetry was looked for, except any that an order of spins or orbitals brings, so the crystal may be unstable against one.", "The hull is built from a list of measured and predicted phases of these elements, in the same method. Most of those were relaxed by a learned potential and then loosely by DFT, which in a few left the potential's cell as it was.", "The states at the Fermi level are averaged over about 0.1 eV.", "The formation energy is relative to bcc Ba, tetragonal In and diamond Ge.", "Our list of phases has no other structure of this formula, so none was compared."], "structure": {"cell": {"a": 8.918, "c": 4.762}, "sites": [["Ba", "2a", 0, 0, 0], ["In", "8i", 0.1626, 0.5813, 0], ["Ge", "4f", 0.2833, 0.2833, 0]], "relaxed_in": "r²SCAN", "before_relaxation": {"source": "a calculated one from the Alexandria database", "space_group": "P4_2/mnm", "cell": {"a": 9.202, "c": 4.614}, "sites": [["Ba", "2a", 0, 0, 0], ["In", "8i", 0.1637, 0.5815, 0], ["Ge", "4f", 0.2843, 0.2843, 0]]}}, "values": {"formation_energy_eV_per_atom": -0.228, "energy_above_hull_meV_per_atom": 138, "cohesive_energy_eV_per_atom": 3.0, "band_gap_eV": 0.0, "states_at_fermi_level_per_eV_per_atom": 0.37, "unenhanced_sommerfeld_coefficient_mJ_per_K2_per_mol_of_atoms": 0.87, "density_g_per_cm3": 6.51, "volume_Å3_per_atom": 27.05, "magnetic_order": "none", "dimensions_of_bonding": 3, "is_polar": false, "nearest_neighbours_Å": {"In–Ge": 2.87, "Ba–Ge": 3.57}, "neighbours": {"Ba": "6 Ge (2 at 3.57 and 4 at 3.62 Å) and 12 In (8 at 3.91 and 4 at 4.01 Å)", "In": "3 Ge (1 at 2.87 and 2 at 3.02 Å), 6 In (1 at 3.23, 1 at 3.24 and 4 at 3.31 Å) and 3 Ba (2 at 3.91 and 1 at 4.01 Å)", "Ge": "6 In (2 at 2.87 and 4 at 3.02 Å) and 3 Ba (1 at 3.57 and 2 at 3.62 Å)"}, "lowest_mixture_of_other_formulas": [{"formula": "BaIn4", "space_group": "I4/mmm", "share_of_atoms": 0.714, "formation_energy_eV_per_atom": -0.513, "structure_is_from": "the Materials Project"}, {"formula": "Ge", "share_of_atoms": 0.286}], "energy_above_that_mixture_meV_per_atom": 138}, "notes_on_the_results": {"notes": ["No moments survive from a start with parallel spins."]}, "run_times": {"relaxation_and_ground_state": ["The learned potential PET-MAD, first guess at the structure, which DFT may not use (14 atoms): 13 s on 4 vCPUs (AMD EPYC).", "r²SCAN single point, 4 runs (14 atoms): from 8 s (80 k-points, light settings) to 25 s (24 k-points, spin-polarised) on 4 vCPUs (Intel Xeon), summing to 68 s.", "r²SCAN relaxation (14 atoms, 108 k-points, 7 steps): 15 s on 16 vCPUs (Intel Xeon).", "r²SCAN single point with band energies (14 atoms, 128 k-points, bands at 74 k-points): 22 s on 16 vCPUs (Intel Xeon).", "Together these used 15 vCPU-minutes."]}}